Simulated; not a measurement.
{"formula": "Mn2FeGe3", "space_group": "Cmmm", "property": "band gap", "method": {"name": "HSE06, without phonons or spin–orbit coupling", "program": "dft", "known_error": "In our tests HSE06 closed several narrow gaps, of up to 0.3 eV, and an optical one of 0.75 eV. A zero can also be false where the real crystal has a lower symmetry."}, "notes": ["The remaining notes are on the crystal's structure and ground state.", "r²SCAN puts the magnetic metals Cr, Fe and Co too low in energy beside many of their compounds, so one that has been made can seem unstable, most of all where that element is among its competing phases.", "r²SCAN can give a metal moments that are too large, or that the real one lacks, and can choose the wrong order."], "structure": {"cell": {"a": 5.057, "b": 8.614, "c": 4.094}, "sites": [["Mn", "4e", 0.25, 0.25, 0], ["Fe", "2a", 0, 0, 0], ["Ge", "2b", 0.5, 0, 0], ["Ge", "4j", 0, 0.1654, 0.5]], "relaxed_in": "r²SCAN", "starting_structure": "a calculated one from the Open Quantum Materials Database"}, "values": {"band_gap_eV": 0.0}, "ground_state": {"method": "r²SCAN", "program": "dft", "energy_above_hull_meV_per_atom": 54, "band_gap_eV": 0.0, "magnetic_order": "ferromagnetic"}, "notes_on_the_results": {"notes": ["Neither spin has a gap at the Fermi level in HSE06."]}, "run_times": {"this_property": ["HSE06 single point with band energies (6 atoms, 216 k-points, bands at 7 k-points, spin-polarised): 4.4 min on 16 vCPUs (AMD EPYC).", "HSE06 single point (6 atoms, 216 k-points, spin-polarised): 2.5 min on 16 vCPUs (AMD EPYC).", "Together these used 1.9 vCPU-hours."]}}